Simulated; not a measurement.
{"material": "amorphous SiO₂/largely crystalline HfO₂ with an oxide layer of 75% W and 25% Sr", "family": "dipole layers between amorphous silica and largely crystalline hafnia", "design": {"dopant": "W", "codopant": "Sr", "share": 25}, "added_cations_1e14_per_cm2": {"Sr": 1.81, "W": 5.44}, "method": "Learned potentials made this structure. NEP89 quenched the two films, and PET-MAD relaxed them, and then, with every mass set to 25 u, melted the middle of the stack at 5000 K, held it at 3200 K for 4.5 ps, cooled it to 1400 K in 9 ps and then to 100 K, and relaxed it. r²SCAN at 500 eV (PAW, Γ point, dipole correction) then relaxed it for up to 12 steps, towards 0.12 eV/Å. Atoms tagged 0 stayed where the potentials put them, and those tagged 2 moved as one body. The undoped stacks' and crystalline oxides' values were calculated beforehand in the DFT code, with the same PAW files. A threshold shift is the vacuum step of a blank, which is the same stack with a layer of HfO₂, less this stack's.", "check_against_measurements": "This method missed its check: for six elements, differences between mean shifts were 0.32 V off, where 0.25 was allowed and predicting no change gives 0.44. That supports a large change's direction, and not its size. The other quantities are unchecked. Measured with Sr alone, in other stacks: the most negative of five caps of unknown dose (Kirsch et al., Applied Physics Letters, 2008), whose shifts were 0.25 to 0.6 V in size (Sivasubramani et al., VLSI Symposium 2007). No measured shift was compared for W.", "limits": "There is no silicon channel, gate metal or fixed charge, and the layer was put at the interface by hand. The potentials have no explicit long-range electrostatics. PET-MAD's energies favour large dipoles more than r²SCAN's do, so it probably exaggerates differences between layers. The slab's free faces can set its gap. The melt's height is fixed by an assumed volume for each oxide, which the added thickness mostly repeats.", "note": "This is one small glass. Its step scatters from glass to glass by 0.6 to 1.2 V, depending on the layer, so only the mean of many is a prediction. A state's shares are as the DFT code divides it among the atoms, and another division would give other shares.", "zero_of_the_shifts": "The blank only adds HfO₂ to HfO₂, which should shift nothing, yet its vacuum step lies 0.26 ± 0.05 V from that of the stack with no layer, for an unknown cause. So the zero of these shifts is unsure by about that much, and those from the blank were mostly more negative than the measured ones.", "threshold_shift_of_all_cells_V": {"mean": -0.501, "standard_error": 0.077, "cells": 128, "mean_from_the_stack_with_no_layer": -0.236}, "r2SCAN": {"vacuum_step_hafnia_less_silica_eV": -0.998, "slab_gap_eV": 2.924, "highest_filled_state_shares": {"O": 0.95, "Si": 0.0, "Hf": 0.05, "W": 0.0, "Sr": 0.0}, "lowest_empty_state_shares": {"O": 0.38, "Si": 0.02, "Hf": 0.0, "W": 0.6, "Sr": 0.0}, "threshold_shift_V": -0.704, "largest_force_left_eV_per_angstrom": 0.095, "dopants": {"Sr": {"effective_coordination_number": 6.36, "oxygen_bond_angstrom": 2.614, "share_of_its_oxygens_on_Si": 0.14, "share_of_its_oxygens_on_Hf": 0.71}, "W": {"effective_coordination_number": 4.45, "oxygen_bond_angstrom": 1.831, "share_of_its_oxygens_on_Si": 0.22, "share_of_its_oxygens_on_Hf": 0.44}}, "Si_O_Si_bridges": 45, "oxygens_on_one_Si": 6, "O_O_bonds": 0}, "structure_from_the_learned_potentials": {"cell_angstrom": [10.5, 10.5, 30.0], "elements": "O O O O O Si Si Si Si O Si Si O O O O O O O O Si Si O O Si Si O O O O Si O O Si Si O O Si O O Si Si Si Si O Si O O O O O O Si Si O O O Si O O O O O Si O O O O O Si O O Hf O Hf Hf Hf Hf O O O O O O O O O O O Hf O O O O O O O O O O O O O O Hf Hf Hf O O O O O Hf Hf Hf O O O O O Hf Hf Hf Hf Hf Hf O Hf O Hf Hf O O O O O Hf Hf O O Hf O O O O W O O O O W O O O O W Sr O O W O O O O W Sr W O O O O O", "tags": "0110100111100100111001010110001111000011111110111000011100000000001110012211112111212112212221211212122112122121212112121221222211221111212221121111111111111111111111111111", "positions_angstrom": [[1.5, 6.109, 8.465], [1.002, 9.46, 10.829], [9.412, 5.481, 8.995], [9.453, 1.032, 5.138], [9.029, 8.806, 11.188], [4.208, 8.184, 6.143], [9.647, 2.476, 5.933], [9.244, 7.23, 11.898], [1.108, 7.975, 11.445], [3.753, 9.328, 10.297], [7.971, 4.846, 9.319], [3.072, 6.487, 8.331], [7.533, 4.379, 7.834], [10.476, 0.991, 11.581], [8.498, 3.562, 5.519], [2.8, 2.696, 7.457], [8.453, 3.616, 17.074], [2.085, 1.585, 9.75], [5.346, 7.652, 11.504], [9.347, 2.106, 7.496], [7.524, 4.675, 6.248], [9.465, 3.946, 11.505], [7.769, 8.031, 7.576], [4.286, 0.768, 13.281], [6.704, 9.218, 7.606], [0.026, 6.569, 8.749], [7.697, 7.135, 12.383], [3.265, 4.152, 5.372], [8.193, 6.123, 5.863], [9.105, 8.671, 5.336], [1.196, 1.986, 11.103], [2.233, 0.979, 14.966], [9.248, 0.316, 9.592], [5.438, 1.411, 12.314], [9.963, 10.041, 5.649], [0.976, 9.902, 5.13], [5.645, 8.907, 6.421], [2.952, 1.328, 8.321], [5.56, 0.639, 10.917], [2.17, 2.055, 12.406], [6.488, 6.504, 11.532], [3.89, 7.821, 10.86], [9.978, 10.099, 10.852], [3.009, 1.692, 13.73], [0.431, 3.428, 10.952], [2.338, 2.895, 5.9], [6.901, 1.46, 12.925], [3.732, 6.648, 9.775], [6.966, 5.916, 10.073], [3.351, 7.867, 7.496], [0.69, 3.065, 5.768], [9.98, 10.101, 7.271], [4.397, 5.188, 6.011], [4.962, 10.244, 9.735], [5.98, 9.197, 9.056], [5.792, 5.332, 12.405], [5.934, 4.643, 5.808], [2.359, 10.478, 5.745], [3.961, 5.355, 7.579], [3.424, 9.337, 5.323], [2.252, 0.192, 7.377], [2.692, 1.472, 5.15], [4.458, 0.77, 8.585], [8.807, 7.499, 6.469], [10.143, 7.243, 7.333], [4.354, 6.725, 5.396], [0.248, 7.2, 10.238], [8.297, 3.65, 10.365], [4.962, 2.978, 12.216], [9.003, 0.622, 8.053], [7.481, 0.161, 7.623], [0.137, 7.594, 12.689], [4.025, 5.0, 24.442], [5.175, 3.25, 24.866], [8.359, 8.532, 20.696], [8.098, 1.524, 17.393], [0.346, 6.758, 19.405], [0.499, 10.245, 19.383], [10.425, 3.259, 24.87], [1.629, 10.262, 21.122], [4.159, 6.78, 20.994], [9.483, 3.203, 21.063], [2.733, 3.257, 24.817], [8.893, 10.392, 13.473], [5.496, 5.001, 23.052], [6.862, 3.266, 21.242], [9.661, 1.558, 18.996], [5.494, 8.502, 23.05], [10.422, 10.258, 24.865], [5.685, 10.1, 19.393], [7.98, 10.257, 24.816], [8.022, 8.506, 22.858], [5.496, 1.504, 23.047], [6.803, 0.04, 17.741], [2.73, 10.254, 24.813], [9.457, 10.318, 20.852], [4.641, 1.422, 19.233], [2.774, 1.509, 22.858], [1.808, 1.626, 19.307], [2.772, 8.508, 22.853], [0.766, 3.485, 17.38], [5.172, 10.253, 24.863], [5.17, 6.751, 24.865], [9.409, 6.762, 20.845], [5.613, 6.744, 19.531], [1.36, 10.259, 23.34], [3.162, 1.435, 20.786], [8.023, 5.005, 22.861], [10.421, 6.755, 24.866], [4.49, 8.491, 19.168], [7.978, 6.759, 24.816], [5.558, 6.615, 17.395], [6.614, 3.253, 23.341], [8.327, 1.575, 20.762], [1.364, 3.259, 23.342], [4.17, 10.192, 20.984], [6.894, 6.698, 21.195], [8.025, 1.508, 22.859], [6.912, 10.312, 21.03], [7.982, 3.256, 24.817], [3.002, 5.057, 20.766], [4.023, 8.502, 24.439], [9.273, 8.506, 24.444], [8.267, 4.946, 20.759], [6.61, 6.753, 23.341], [9.276, 5.005, 24.445], [2.729, 6.758, 24.809], [4.028, 1.503, 24.441], [1.614, 6.754, 21.193], [0.471, 3.273, 19.592], [6.611, 10.254, 23.34], [0.245, 8.508, 23.054], [1.704, 3.307, 21.237], [4.232, 3.236, 20.798], [1.654, 8.45, 19.233], [9.703, 8.593, 19.055], [9.277, 1.508, 24.445], [3.028, 8.489, 20.72], [0.246, 1.512, 23.054], [2.774, 5.003, 22.856], [1.359, 6.757, 23.337], [9.437, 0.091, 16.776], [9.046, 3.08, 12.82], [0.244, 5.007, 23.052], [10.061, 4.768, 15.144], [5.138, 7.121, 15.733], [0.426, 9.141, 15.082], [7.667, 1.593, 15.405], [2.614, 7.59, 11.838], [9.449, 5.553, 11.745], [8.561, 1.534, 13.835], [7.037, 8.312, 19.197], [9.665, 4.85, 19.221], [4.446, 5.015, 19.274], [6.671, 7.74, 15.153], [5.046, 4.212, 13.68], [3.088, 2.089, 17.132], [6.38, 3.792, 14.607], [1.666, 5.057, 19.281], [0.544, 0.198, 15.76], [1.427, 0.106, 17.358], [3.624, 3.082, 14.416], [10.102, 6.424, 17.348], [4.402, 5.73, 14.654], [9.935, 4.624, 16.838], [8.355, 8.411, 16.904], [5.582, 3.385, 19.365], [4.042, 8.434, 15.816], [7.157, 2.168, 19.152], [10.232, 1.653, 14.853], [5.263, 3.24, 17.649], [6.849, 4.885, 19.294]]}, "structure_after_r2SCAN": {"cell_angstrom": [10.5, 10.5, 30.0], "elements": "O O O O O Si Si Si Si O Si Si O O O O O O O O Si Si O O Si Si O O O O Si O O Si Si O O Si O O Si Si Si Si O Si O O O O O O Si Si O O O Si O O O O O Si O O O O O Si O O Hf O Hf Hf Hf Hf O O O O O O O O O O O Hf O O O O O O O O O O O O O O Hf Hf Hf O O O O O Hf Hf Hf O O O O O Hf Hf Hf Hf Hf Hf O Hf O Hf Hf O O O O O Hf Hf O O Hf O O O O W O O O O W O O O O W Sr O O W O O O O W Sr W O O O O O", "tags": "0110100111100100111001010110001111000011111110111000011100000000001110012211112111212112212221211212122112122121212112121221222211221111212221121111111111111111111111111111", "positions_angstrom": [[1.5, 6.109, 8.465], [1.019, 9.53, 10.918], [9.419, 5.53, 9.004], [9.453, 1.032, 5.138], [9.05, 8.819, 11.13], [4.208, 8.184, 6.143], [9.647, 2.476, 5.933], [9.267, 7.276, 11.881], [1.132, 8.022, 11.474], [3.78, 9.383, 10.335], [7.993, 4.862, 9.315], [3.072, 6.487, 8.331], [7.533, 4.379, 7.834], [10.476, 1.084, 11.563], [8.498, 3.562, 5.519], [2.8, 2.696, 7.457], [8.91, 3.7, 16.873], [2.09, 1.593, 9.732], [5.373, 7.687, 11.473], [9.347, 2.106, 7.496], [7.524, 4.675, 6.248], [9.538, 4.0, 11.496], [7.769, 8.031, 7.576], [4.474, 0.803, 13.182], [6.704, 9.218, 7.606], [0.043, 6.606, 8.758], [7.726, 7.169, 12.355], [3.265, 4.152, 5.372], [8.193, 6.123, 5.863], [9.105, 8.671, 5.336], [1.245, 2.034, 11.09], [2.504, 0.991, 14.897], [9.271, 0.342, 9.593], [5.662, 1.42, 12.242], [9.963, 10.041, 5.649], [0.976, 9.902, 5.13], [5.645, 8.907, 6.421], [2.952, 1.328, 8.321], [5.707, 0.66, 10.832], [2.277, 2.051, 12.352], [6.521, 6.551, 11.495], [3.903, 7.862, 10.864], [9.986, 10.147, 10.879], [3.197, 1.718, 13.63], [0.513, 3.492, 10.947], [2.338, 2.895, 5.9], [7.136, 1.369, 12.828], [3.72, 6.692, 9.777], [6.983, 5.942, 10.044], [3.351, 7.867, 7.496], [0.69, 3.065, 5.768], [9.98, 10.101, 7.271], [4.397, 5.188, 6.011], [4.996, 10.258, 9.726], [5.968, 9.172, 9.042], [5.848, 5.385, 12.375], [5.934, 4.643, 5.808], [2.359, 10.478, 5.745], [3.961, 5.355, 7.579], [3.424, 9.337, 5.323], [2.252, 0.192, 7.377], [2.692, 1.472, 5.15], [4.458, 0.77, 8.585], [8.807, 7.499, 6.469], [10.143, 7.243, 7.333], [4.354, 6.725, 5.396], [0.32, 7.266, 10.223], [8.358, 3.682, 10.367], [5.228, 2.993, 12.168], [9.003, 0.622, 8.053], [7.481, 0.161, 7.623], [0.142, 7.632, 12.696], [4.489, 5.126, 24.363], [5.639, 3.375, 24.787], [8.8, 8.652, 20.628], [8.492, 1.645, 17.306], [0.76, 6.879, 19.3], [0.909, 10.352, 19.306], [10.889, 3.385, 24.791], [2.073, 10.386, 21.038], [4.593, 6.907, 20.945], [9.926, 3.299, 20.986], [3.197, 3.383, 24.738], [9.119, 10.321, 13.388], [5.96, 5.126, 22.974], [7.316, 3.382, 21.169], [10.051, 1.652, 18.884], [5.958, 8.628, 22.971], [10.886, 10.384, 24.786], [6.091, 10.211, 19.358], [8.444, 10.382, 24.737], [8.486, 8.632, 22.78], [5.96, 1.63, 22.968], [7.203, 0.18, 17.708], [3.194, 10.38, 24.734], [9.893, 10.441, 20.776], [5.062, 1.542, 19.167], [3.238, 1.635, 22.779], [2.22, 1.728, 19.225], [3.236, 8.634, 22.774], [1.212, 3.566, 17.32], [5.636, 10.378, 24.784], [5.634, 6.876, 24.786], [9.848, 6.869, 20.744], [6.036, 6.867, 19.491], [1.824, 10.385, 23.261], [3.584, 1.559, 20.704], [8.487, 5.131, 22.782], [10.885, 6.881, 24.787], [4.892, 8.606, 19.097], [8.442, 6.885, 24.737], [6.111, 6.771, 17.349], [7.078, 3.379, 23.262], [8.737, 1.7, 20.67], [1.828, 3.385, 23.263], [4.602, 10.312, 20.923], [7.348, 6.813, 21.119], [8.489, 1.634, 22.78], [7.35, 10.46, 20.962], [8.446, 3.382, 24.738], [3.419, 5.194, 20.681], [4.487, 8.628, 24.36], [9.737, 8.631, 24.365], [8.694, 5.05, 20.673], [7.074, 6.878, 23.262], [9.74, 5.131, 24.366], [3.193, 6.883, 24.73], [4.492, 1.628, 24.362], [2.054, 6.878, 21.104], [0.89, 3.382, 19.516], [7.075, 10.38, 23.261], [0.708, 8.634, 22.975], [2.156, 3.421, 21.145], [4.678, 3.375, 20.7], [2.06, 8.564, 19.157], [10.098, 8.705, 18.96], [9.741, 1.634, 24.366], [3.447, 8.609, 20.642], [0.71, 1.637, 22.975], [3.238, 5.128, 22.777], [1.823, 6.882, 23.258], [9.746, 0.136, 16.666], [9.164, 3.151, 12.828], [0.708, 5.132, 22.973], [10.67, 4.832, 15.05], [5.478, 7.182, 15.721], [0.796, 9.13, 15.034], [7.976, 1.569, 15.316], [2.641, 7.642, 11.861], [9.497, 5.609, 11.709], [8.812, 1.485, 13.731], [7.436, 8.456, 19.168], [10.053, 4.926, 19.114], [4.844, 5.17, 19.174], [6.914, 7.879, 15.009], [5.248, 4.21, 13.66], [3.42, 2.133, 17.029], [6.609, 3.704, 14.507], [2.06, 5.175, 19.209], [0.841, 0.204, 15.676], [1.733, 0.193, 17.279], [3.791, 3.117, 14.323], [10.519, 6.504, 17.258], [4.742, 5.702, 14.767], [10.408, 4.708, 16.727], [8.601, 8.482, 16.875], [5.977, 3.52, 19.255], [4.317, 8.431, 15.874], [7.58, 2.364, 19.039], [10.517, 1.605, 14.674], [5.596, 3.373, 17.557], [7.247, 5.013, 19.224]]}, "run_times": ["melt and quench of 2 cells with the learned potential PET-MAD, 64 runs (172 atoms): 2,326 to 5,954 s each on 4 vCPUs (AMD EPYC, Intel Xeon).", "r²SCAN relaxation, 128 runs (172 atoms): 147 to 1,812 s each on 16 vCPUs (AMD EPYC, Intel Xeon).", "HSE06 single point, 4 runs (172 atoms): 486 to 867 s each on 16 vCPUs (AMD EPYC, Intel Xeon)."]}